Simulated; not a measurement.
{"formula": "LuVO4", "space_group": "I4_1/amd", "property": "core-level binding energy in X-ray photoemission", "of": {"line": "O 1s"}, "method": {"name": "HSE06 without the valence electrons' spin–orbit coupling, with a core electron taken out of one atom in a supercell of 48 atoms, and the valence electrons relaxed (ΔSCF)", "program": "dft", "known_error": "In our tests without moments, this calculation in HSE06 missed 25 measured lines of B to Ti by 0.45 eV on average, mostly on the low side."}, "notes": ["The hole leaves the supercell charged. The DFT code adds 0.59 eV for its periodic images, with the electrons' permittivity of 3.9 to 4.6 that it gives in r²SCAN.", "Counted from the valence band's top, an energy tells as much of that top as of the atom's charge, and a spectrum that is counted from the Fermi level would lie higher.", "The energies are the calculation's own, with no measured line to set their scale. In the supercell, the DFT code's search for a lower state of the electrons was off. Satellites, vibrations and surfaces are left out.", "The remaining notes are on the crystal's structure and ground state.", "In our tests on thirteen oxides of pentavalent V, the gap in r²SCAN was from 13% narrower than the measured one to 30% wider, and more often wider."], "structure": {"origin_choice": 2, "cell": {"a": 7.016, "c": 6.215}, "sites": [["Lu", "4a", 0, 0.75, 0.125], ["V", "4b", 0, 0.25, 0.375], ["O", "16h", 0, 0.0631, 0.1996]], "relaxed_in": "r²SCAN", "starting_structure": "a measured one from the Crystallography Open Database"}, "values": {"binding_energy_from_the_valence_band_top_eV": 526.45, "counted_from": "the valence band's top"}, "ground_state": {"method": "r²SCAN", "program": "dft", "energy_above_hull_meV_per_atom": 0, "magnetic_order": "none"}, "notes_on_the_results": {"notes": ["The same calculation in plain r²SCAN gives 527.86 eV. Part of that difference is the core's own, and alike in all of the element's crystals."]}, "run_times": {"this_property": ["HSE06 single point (12 atoms, 32 k-points): 13 s on 16 vCPUs (AMD EPYC).", "r²SCAN DFPT permittivity and Born charges with their ground state (12 atoms, 4×4×4 k-mesh, 4×4×4 k-mesh for the density and further k-points of its own for the field's response): 15 s on 4 vCPUs (AMD EPYC).", "pydefect, image-charge correction: 3 s on 4 vCPUs (AMD EPYC).", "HSE06 ΔSCF core-level binding energy from a ground state and a spin-polarised core-hole run (48 atoms, 2×2×2 k-mesh): 19 min on 16 vCPUs (AMD EPYC).", "r²SCAN single point (12 atoms, 32 k-points): 6 s on 4 vCPUs (AMD EPYC).", "r²SCAN ΔSCF core-level binding energy from a ground state and a spin-polarised core-hole run (48 atoms, 2×2×2 k-mesh): 49 s on 16 vCPUs (AMD EPYC).", "Together these used 5.5 vCPU-hours."]}}